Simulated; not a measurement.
{"fragment": "AlHCl2", "formula": "AlHCl2", "face": "CoAl(110)", "about": "Part of a network of reactions for the thermal atomic layer deposition of CoAl on itself. The slab was cut from the crystal at rev-vdW-DF2's lattice (a = 2.839 Å), and is 6.2 Å thick, with its lowest 50% of atoms held and Al and Co outermost. It's the face that NiAl and RhAl have lowest in rev-vdW-DF2, and its surface energy is 5% above that of CoAl's own lowest, (210), at the middle of the film's range of chemical potentials. In rev-vdW-DF2's tests of this slab with Cl, CO and an adatom, a finer k-mesh than the energies' moved an energy of adsorption by up to 0.02 eV (0.8%), a wider cell (where the site was the same) by 0.006 eV (0.3%), and more held layers by 0.04 eV (1.9%), where the percentages are of those energies' mean size. The clean slab has no moment in rev-vdW-DF2, but r²SCAN+rVV10 has a magnetic state that is 41 meV an atom lower, which isn't used.", "method": "Plane-wave PAW DFT. rev-vdW-DF2 made the structures and vibrations, from starts that learned potentials proposed, and r²SCAN+rVV10, optB88-vdW and RPBE are single points on those structures. optB88-vdW is close kin to rev-vdW-DF2, so their agreement shows little, and RPBE has no dispersion, so it binds large fragments too weakly. A star marks what is adsorbed. Each fragment is alone in its cell on a clean face, where a film that grows is crowded and rough. Energies are electronic, with no zero-point energy unless they say so. The slab is Al32Co32, with its lowest 32 atoms held, in a cell of 0.91 nm² by 22.5 Å, with a dipole correction. Its k-mesh is 2×2 shifted for structures and 3×3 shifted for energies, which are extrapolated from a Gaussian smearing of 0.2 eV. Each energy had a search for lower electronic states. rev-vdW-DF2's also tested for a magnet, and the other methods have spin only where it found one. Free molecules and solids were relaxed in rev-vdW-DF2 too, in cells and meshes of their own, and each method has one cutoff for them and the slab. Atoms count as bonded within 1.22 times the sum of their covalent radii plus 0.1 Å, and hollows of different stacking aren't told apart. Wavenumbers are with the slab held still, so by the reduced mass the stretch of a bond to one of its atoms is too low, by up to about half where that atom is much the lighter.", "search": "The learned potential PET-MAD relaxed 48 starts, which were made by docking it at random sites. It then tried 32 changes to the lowest. Another learned potential relaxed 96 more starts. DFT relaxed 3 of the proposed structures.", "known_errors": ["Against 9 binding energies of H, O and small molecules on Ru, Rh and Ir, derived from measurements, the mean absolute error was 0.33 eV (29% of the mean size) in rev-vdW-DF2, 0.49 (43%) in r²SCAN+rVV10, 0.33 (29%) in optB88-vdW and 0.29 (25%) in RPBE. In rev-vdW-DF2, all of them were too strong. RPBE's error is mostly that of NH₃ and two alkanes, which it binds too weakly or not at all. In rev-vdW-DF2, 7 differences between them of over 0.2 eV (0.61 on average) were 25% off, and 100% had the right sign. So rev-vdW-DF2 missed our pass mark (0.2 eV and 25%, with differences under 50% off and 85% right in sign). Trends between faces are barely tested. No measured case had a halogen, a precursor or a large ligand, or was on Mo or a compound.", "In all 26 whole reactions that were checked against tabulated enthalpies (of metal halides, carbonyls and RuO₄), all four methods put the way from the gaseous precursor to the film too far uphill, by a mean 1.6 to 1.9 eV a molecule (47% to 57% of the mean size). Their spread doesn't show this error, and how it's shared among the steps is unknown.", "A random 75 early fragments were searched again, about three times as hard and from another seed. In rev-vdW-DF2 that found a state over 0.1 eV lower (3% of a mean formation energy) in 6 of them, by at most 0.8 eV. The larger ones among them had had about 50 to 65 starts on PET-MAD, where later ones have 112."], "first_starts_that_became_something_else_on_PET-MAD": {"AlHCl* + Cl*": 16, "AlCl2* + H*": 11, "Al* + 2 Cl* + H*": 1, "AlCl* + Cl* + H*": 1}, "adsorption_energy_eV": {"reaction": "AlHCl2(g) → AlHCl2*", "rev-vdW-DF2": -2.75, "r²SCAN+rVV10": -3.05, "optB88-vdW": -2.67, "RPBE": -1.99, "range": "1.06 eV, 41% of their mean size (0.38 eV without RPBE)", "signs": "agree"}, "formation_energy_eV": {"reaction": "Al(solid) + 2 HCl(g) → AlHCl2* + 0.5 H2(g)", "rev-vdW-DF2": -4.41, "r²SCAN+rVV10": -4.73, "optB88-vdW": -4.58, "RPBE": -3.61, "range": "1.12 eV, 26% of their mean size (0.32 eV without RPBE)", "signs": "agree"}, "desorption": {"about": "Whole, by detailed balance with an ideal gas, assuming that every collision sticks with no barrier, on 15 sites a nm². It may react sooner. The adsorbate's atoms vibrate harmonically on a rigid slab, with imaginary modes and those under 50 cm⁻¹ raised to that, which understates the entropy of what is loosely bound.", "°C": [200, 300, 400], "rev-vdW-DF2_zero_point_change_on_adsorbing_eV": 0.01, "free_energy_of_adsorption_at_10_Pa_eV": {"rev-vdW-DF2": [-1.5, -1.25, -1.01], "r²SCAN+rVV10": [-1.8, -1.55, -1.31], "optB88-vdW": [-1.42, -1.17, -0.93], "RPBE": [-0.74, -0.5, -0.25]}, "log10_rate_constant_per_s": {"rev-vdW-DF2": [-12.0, -7.1, -3.7], "r²SCAN+rVV10": [-15.3, -9.8, -6.0], "optB88-vdW": [-11.2, -6.5, -3.1], "RPBE": [-4.0, -0.5, 2.0], "range": [11.3, 9.3, 8.0], "range_without_RPBE": [4.1, 3.3, 2.9]}}, "in_rev-vdW-DF2": {"bonded": "Al to 2 Al and 2 Co; Cl to 1 Al; H to 1 Co", "bonds_to_the_slab_Å": {"Al1–Co(s)": [2.43, 2.45], "Al1–Al(s)": [2.77, 2.83], "Cl2–Al(s)": [2.74], "H4–Co(s)": [1.53]}, "own_bonds_Å": {"Al1–Cl2": 2.21, "Al1–Cl3": 2.13, "Al1–H4": 1.98}, "bader_charge_e": 0.05, "bader_charges_e": {"Al1": 2.03, "Cl2": -0.81, "Cl3": -0.8, "H4": -0.37}, "work_function_eV": {"clean": 5.0, "with_it": 5.63}, "d_band_centre_of_the_bonded_atoms_when_clean_eV": -0.72, "largest_move_of_a_slab_atom_Å": 0.11, "wavenumbers_cm-1": "30 52 66 107 129 157 212 300 410 509 637 1777", "structure_Å": "Al1 0.00 0.00 1.86; Cl2 -1.64 1.17 2.77; Cl3 1.24 -0.94 3.33; H4 1.10 1.57 1.37; Al(s) -1.67 1.23 0.02; Al(s) 1.73 -1.18 -0.05; Co(s) 0.87 1.19 -0.09; Co(s) -0.75 -1.10 -0.17"}, "run_times": ["a search for a fragment's poses with the learned potential PET-MAD (68 atoms): 159 s on 16 vCPUs (AMD EPYC).", "relaxations with a learned potential, and not DFT (68 atoms): 28 s on one shared H100.", "rev-vdW-DF2 relaxation of a slab, 4 runs (64 to 68 atoms): 17 to 102 s each on 16 vCPUs (AMD EPYC).", "rev-vdW-DF2 single point on a slab, with a search for lower electronic states, 3 runs (64 to 68 atoms): 11 to 318 s each on 16 vCPUs (AMD EPYC).", "r²SCAN+rVV10 single point on a slab, with a search for lower electronic states, 2 runs (64 to 68 atoms): 62 to 122 s each on 16 vCPUs (AMD EPYC).", "optB88-vdW single point on a slab, with a search for lower electronic states, 2 runs (64 to 68 atoms): 23 to 47 s each on 16 vCPUs (AMD EPYC).", "RPBE single point on a slab, with a search for lower electronic states, 2 runs (64 to 68 atoms): 15 to 27 s each on 16 vCPUs (AMD EPYC).", "rev-vdW-DF2 force constants of an adsorbate by finite differences in the DFT code (68 atoms): 241 s on 16 vCPUs (AMD EPYC)."]}